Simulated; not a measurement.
{"formula": "MnUF6·3H2O", "space_group": "C2/c", "property": "magnetic ground state among collinear orders", "method": {"name": "r²SCAN+U (U = 1.7 eV on Mn and 1 eV on uranium)", "program": "dft", "known_error": "On oxides and halides with a U in our tests, it told rightly whether a magnet has a net moment or is an antiferromagnet in 158 of 184, missed measured ordered moments by 0.3 μB on average, and gave an order to 10 of 11 that really have none."}, "notes": ["The moments are spins alone, and a site's is that within a sphere whose radius is about 0.4 of its atom's shortest bond.", "The values with spin–orbit coupling rest on a further run, with no atom moved and the spins started along c. All the others leave it out.", "The moments on uranium are the spins alone, without the orbital moment, which opposes the spin and is usually as large or larger. The real moments on uranium, and their order, may be quite different, or they may vanish.", "In our tests on five chlorides and bromides, the gap in r²SCAN with a U was up to 1.5 eV too narrow. We have tested no fluoride, whose gap may be several eV too narrow.", "With spin–orbit coupling a gap in r²SCAN+U is usually too narrow, so it needn't be nearer the real one than the gap without."], "caution": "Some of these results are doubtful; see the notes after them.", "structure": {"cell": {"a": 12.261, "b": 6.976, "c": 8.084, "beta": 92.8}, "sites": [["Mn", "4c", 0.25, 0.25, 0], ["U", "4e", 0, 0.0205, 0.25], ["O", "4e", 0, 0.3804, 0.25], ["O", "8f", 0.1763, 0.4715, 0.5735], ["H", "8f", 0.056, 0.4594, 0.2024], ["H", "8f", 0.1394, 0.3669, 0.5135], ["H", "8f", 0.227, 0.4091, 0.6538], ["F", "8f", 0.0716, 0.1299, 0.5057], ["F", "8f", 0.1148, 0.2124, 0.8368], ["F", "8f", 0.1703, 0.1442, 0.2048]], "relaxed_in": "r²SCAN+U (U = 1.7 eV on Mn and 1 eV on uranium)", "starting_structure": "a measured one from the Crystallography Open Database"}, "values": {"magnetic_order": "ferromagnetic", "kind_of_order_is_decided_in_this_method": true, "net_moment_μB_per_formula_unit": 7.0, "magnetisation_T": 0.47, "site_moments_μB": {"Mn": 4.23, "U": 1.71}, "with_spin_orbit": {"sizes_of_spin_moments_μB": {"Mn": 4.23, "U": 1.61}, "net_spin_moment_μB_per_formula_unit": 6.9}, "without_it_on_the_same_k_points": {"sizes_of_spin_moments_μB": {"Mn": 4.23, "U": 1.71}, "net_spin_moment_μB_per_formula_unit": 7.0}, "list_of_orders": [{"order": "parallel spins", "energy_meV_per_magnetic_atom": 0}, {"order": "spins opposed in half of the U–U pairs at 4.05 Å, none of the Mn–U pairs at 4.05 Å, half at 4.08 Å and none at 6.23 Å", "energy_meV_per_magnetic_atom": 1.0}, {"order": "spins opposed in half of the U–U pairs at 4.05 Å, none of the Mn–U pairs at 4.05 Å, half at 4.08 Å and all at 6.23 Å", "energy_meV_per_magnetic_atom": 1.0}, {"order": "spins opposed in all of the U–U pairs at 4.05 Å, none of the Mn–U pairs at 4.05 Å, all at 4.08 Å and none at 6.23 Å", "energy_meV_per_magnetic_atom": 2.1}, {"order": "Mn opposed to U (spins opposed in none of the U–U pairs at 4.05 Å, all of the Mn–U pairs at 4.05 Å, all at 4.08 Å and all at 6.23 Å)", "energy_meV_per_magnetic_atom": 5.9}]}, "ground_state": {"method": "r²SCAN+U", "program": "dft", "energy_above_hull_meV_per_atom": 0}, "notes_on_the_results": {"notes": ["By their coarse meshes of k-points, the list's energies can be several meV off.", "This is the lowest state found from 11 collinear starts. The list's distances and energies, per Mn or U atom, are from rougher runs with fewer k-points, on the structure relaxed from parallel spins. With the full k-points, and relaxed only where that promised a gain, the best other state lies 1.0 meV per Mn or U atom higher. The list leaves out further states, from +2.8 up.", "The electrons with a U may settle in several states, and this is the lowest that a search found in this cell."]}}